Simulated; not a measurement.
{"material": "amorphous SiO₂/largely crystalline HfO₂ with an oxide layer of 75% W and 25% Y", "family": "dipole layers between amorphous silica and largely crystalline hafnia", "design": {"dopant": "Y", "codopant": "W", "share": 75}, "added_cations_1e14_per_cm2": {"W": 5.44, "Y": 1.81}, "method": "Learned potentials made this structure. NEP89 quenched the two films, and PET-MAD relaxed them, and then, with every mass set to 25 u, melted the middle of the stack at 5000 K, held it at 3200 K for 4.5 ps, cooled it to 1400 K in 9 ps and then to 100 K, and relaxed it. r²SCAN at 500 eV (PAW, Γ point, dipole correction) then relaxed it for up to 12 steps, towards 0.12 eV/Å. Atoms tagged 0 stayed where the potentials put them, and those tagged 2 moved as one body. The undoped stacks' and crystalline oxides' values were calculated beforehand in the DFT code, with the same PAW files. A threshold shift is the vacuum step of a blank, which is the same stack with a layer of HfO₂, less this stack's.", "check_against_measurements": "This method missed its check: for six elements, differences between mean shifts were 0.32 V off, where 0.25 was allowed and predicting no change gives 0.44. That supports a large change's direction, and not its size. The other quantities are unchecked. No measured shift was compared for W. Measured with Y alone, in other stacks: −0.14 V for 0.1 nm of its oxide, and −0.22 V for 0.7 nm (Zheng et al., IEEE Transactions on Electron Devices, 2022).", "limits": "There is no silicon channel, gate metal or fixed charge, and the layer was put at the interface by hand. The potentials have no explicit long-range electrostatics. PET-MAD's energies favour large dipoles more than r²SCAN's do, so it probably exaggerates differences between layers. The slab's free faces can set its gap. The melt's height is fixed by an assumed volume for each oxide, which the added thickness mostly repeats.", "note": "This is one small glass. Its step scatters from glass to glass by 0.6 to 1.2 V, depending on the layer, so only the mean of many is a prediction. A state's shares are as the DFT code divides it among the atoms, and another division would give other shares.", "zero_of_the_shifts": "The blank only adds HfO₂ to HfO₂, which should shift nothing, yet its vacuum step lies 0.26 ± 0.05 V from that of the stack with no layer, for an unknown cause. So the zero of these shifts is unsure by about that much, and those from the blank were mostly more negative than the measured ones. This layer's mean shift is negative from the blank and positive from the stack with no layer, so the calculation doesn't show which way it moves a threshold.", "threshold_shift_of_all_cells_V": {"mean": -0.235, "standard_error": 0.076, "cells": 127, "mean_from_the_stack_with_no_layer": 0.027}, "r2SCAN": {"vacuum_step_hafnia_less_silica_eV": -0.483, "slab_gap_eV": 2.695, "highest_filled_state_shares": {"O": 0.95, "Si": 0.0, "Hf": 0.05, "W": 0.0, "Y": 0.0}, "lowest_empty_state_shares": {"O": 0.42, "Si": 0.01, "Hf": 0.01, "W": 0.55, "Y": 0.0}, "threshold_shift_V": -1.14, "largest_force_left_eV_per_angstrom": 0.269, "dopants": {"W": {"effective_coordination_number": 4.31, "oxygen_bond_angstrom": 1.821, "share_of_its_oxygens_on_Si": 0.15, "share_of_its_oxygens_on_Hf": 0.63}, "Y": {"effective_coordination_number": 4.89, "oxygen_bond_angstrom": 2.2, "share_of_its_oxygens_on_Si": 0.64, "share_of_its_oxygens_on_Hf": 0.27}}, "Si_O_Si_bridges": 44, "oxygens_on_one_Si": 9, "O_O_bonds": 0}, "structure_from_the_learned_potentials": {"cell_angstrom": [10.5, 10.5, 30.0], "elements": "O Si O Si O O O Si Si Si Si O O O O O O O Si O O O O O O O O Si Si O O O Si Si Si Si O O O O O Si O Si Si O O Si O O O Si Si Si O O Si O O O O O O O O O O Si Si O O Si O O O O Hf O Hf O Hf O O O O O O O Hf O O O O Hf O Hf Hf Hf Hf Hf O O O O O O O O Hf Hf O O O O O O O O Hf Hf O O Hf O Hf O O Hf O Hf O Hf O O Hf O Hf O Hf Hf O Hf O O W O O O O Y O O Y O W O O W O O O O O O W O O O O O W W O", "tags": "11100011011101111000110011011101001011001111000111100000000100000100000112211211111112122112122122112222121111211122211212222222211211212212112211111111111111111111111111111", "positions_angstrom": [[2.383, 4.02, 15.349], [3.264, 0.253, 11.949], [8.905, 3.561, 11.337], [8.991, 2.382, 6.24], [5.299, 9.043, 7.139], [9.316, 6.219, 5.154], [3.233, 5.231, 12.15], [9.184, 9.97, 10.822], [4.609, 7.704, 7.722], [9.658, 5.01, 11.168], [5.473, 2.008, 13.434], [1.946, 9.439, 9.358], [9.418, 9.768, 7.501], [8.591, 0.672, 9.902], [7.054, 5.541, 9.592], [0.668, 5.09, 11.727], [4.246, 5.258, 9.401], [3.86, 3.095, 8.027], [1.38, 1.75, 6.599], [6.755, 5.609, 5.146], [10.338, 0.189, 11.74], [4.363, 7.922, 9.351], [10.026, 8.776, 5.153], [5.055, 3.831, 5.888], [6.891, 2.629, 9.937], [6.892, 9.568, 14.207], [8.08, 2.36, 7.594], [2.061, 5.414, 10.987], [7.512, 5.915, 13.019], [6.522, 7.252, 12.561], [10.437, 7.407, 7.352], [7.429, 5.094, 14.38], [5.292, 5.45, 5.82], [2.692, 6.386, 6.171], [2.461, 0.518, 9.174], [8.342, 5.941, 8.78], [6.611, 4.733, 11.981], [9.677, 5.502, 9.616], [0.071, 2.704, 6.512], [8.96, 0.892, 5.536], [2.005, 4.347, 9.747], [2.936, 8.396, 10.139], [8.835, 6.03, 12.086], [7.51, 8.513, 13.195], [9.948, 10.167, 6.003], [8.339, 5.241, 7.339], [8.464, 3.611, 5.321], [7.571, 1.516, 8.932], [8.163, 9.23, 11.857], [3.556, 9.216, 11.412], [0.567, 2.409, 13.474], [4.161, 2.634, 6.505], [5.199, 0.071, 7.654], [8.218, 5.172, 5.72], [0.951, 0.298, 6.001], [2.693, 2.35, 5.834], [10.4, 7.28, 5.721], [2.547, 5.174, 7.264], [3.906, 0.121, 8.632], [9.939, 8.887, 9.868], [8.208, 7.57, 8.621], [5.4, 6.366, 7.187], [3.919, 6.022, 5.137], [6.625, 0.3, 8.362], [1.715, 1.569, 8.162], [2.668, 1.11, 10.675], [4.995, 1.237, 6.528], [9.597, 8.398, 8.351], [3.162, 4.442, 8.592], [3.12, 7.67, 7.065], [1.366, 6.71, 5.319], [7.29, 3.318, 11.379], [2.926, 6.201, 20.957], [1.79, 9.666, 24.859], [1.792, 6.168, 24.863], [4.534, 5.762, 18.747], [4.339, 4.619, 20.709], [1.789, 2.665, 24.86], [2.79, 2.619, 18.069], [0.293, 6.067, 21.191], [9.577, 3.177, 17.607], [0.316, 7.819, 19.367], [0.994, 2.703, 17.458], [4.771, 3.463, 17.338], [2.148, 0.164, 13.092], [4.196, 4.418, 22.85], [8.357, 7.438, 14.073], [9.445, 4.424, 22.848], [2.941, 7.917, 24.435], [2.886, 9.576, 20.939], [7.832, 8.509, 19.638], [9.449, 7.916, 22.85], [8.642, 1.809, 16.573], [2.938, 0.916, 24.432], [6.716, 0.919, 23.046], [1.586, 6.096, 19.466], [0.355, 9.666, 23.33], [5.606, 6.168, 23.334], [9.291, 7.657, 20.731], [4.198, 7.884, 20.703], [9.442, 0.922, 22.847], [1.47, 4.418, 23.045], [9.482, 9.67, 24.798], [9.48, 2.67, 24.799], [8.271, 5.988, 20.643], [9.483, 6.168, 24.805], [5.419, 6.286, 21.252], [4.369, 5.871, 14.885], [7.552, 0.547, 15.503], [9.503, 4.457, 20.632], [6.72, 4.419, 23.044], [2.723, 4.099, 19.439], [0.097, 2.733, 21.288], [0.079, 0.587, 19.129], [4.192, 0.917, 22.849], [7.043, 6.167, 24.862], [4.233, 9.669, 24.807], [9.152, 0.549, 14.182], [4.256, 7.324, 17.496], [8.187, 0.918, 24.431], [7.169, 9.989, 17.288], [4.233, 6.165, 24.803], [8.192, 7.917, 24.434], [1.475, 7.917, 23.044], [2.938, 4.415, 24.433], [7.039, 2.67, 24.861], [6.723, 7.916, 23.045], [5.602, 2.669, 23.333], [7.041, 9.666, 24.86], [4.199, 0.76, 20.717], [10.422, 9.666, 21.206], [5.603, 9.667, 23.334], [4.848, 2.644, 21.173], [7.689, 0.511, 20.025], [0.353, 2.668, 23.33], [10.465, 4.898, 18.882], [8.19, 4.418, 24.433], [1.467, 0.917, 23.043], [9.525, 1.151, 20.615], [0.355, 6.169, 23.334], [2.196, 6.068, 17.216], [1.327, 9.62, 19.647], [4.198, 7.923, 22.852], [4.229, 2.667, 24.802], [3.369, 4.756, 14.059], [2.21, 7.005, 10.539], [1.564, 9.632, 17.576], [7.7, 4.414, 17.352], [6.785, 2.274, 12.513], [5.484, 6.213, 10.709], [3.545, 8.677, 15.997], [10.415, 7.169, 16.073], [8.212, 6.213, 15.958], [6.01, 1.585, 14.885], [6.696, 9.865, 19.033], [4.491, 3.329, 13.654], [6.09, 6.392, 16.964], [0.99, 5.799, 15.863], [8.85, 2.862, 19.479], [2.714, 1.157, 19.385], [4.577, 0.917, 12.611], [10.1, 4.617, 15.994], [5.287, 8.431, 18.811], [6.198, 4.186, 19.619], [2.377, 10.073, 16.125], [5.473, 9.608, 21.146], [3.213, 1.081, 16.46], [1.734, 6.118, 14.248], [2.872, 7.802, 18.993], [0.907, 10.309, 15.092], [0.303, 0.735, 13.457], [5.954, 4.662, 17.941], [5.308, 0.589, 19.019]]}, "structure_after_r2SCAN": {"cell_angstrom": [10.5, 10.5, 30.0], "elements": "O Si O Si O O O Si Si Si Si O O O O O O O Si O O O O O O O O Si Si O O O Si Si Si Si O O O O O Si O Si Si O O Si O O O Si Si Si O O Si O O O O O O O O O O Si Si O O Si O O O O Hf O Hf O Hf O O O O O O O Hf O O O O Hf O Hf Hf Hf Hf Hf O O O O O O O O Hf Hf O O O O O O O O Hf Hf O O Hf O Hf O O Hf O Hf O Hf O O Hf O Hf O Hf Hf O Hf O O W O O O O Y O O Y O W O O W O O O O O O W O O O O O W W O", "tags": "11100011011101111000110011011101001011001111000111100000000100000100000112211211111112122112122122112222121111211122211212222222211211212212112211111111111111111111111111111", "positions_angstrom": [[2.39, 4.06, 15.155], [3.207, 0.141, 11.985], [8.896, 3.546, 11.322], [8.991, 2.382, 6.24], [5.299, 9.043, 7.139], [9.316, 6.219, 5.154], [3.277, 5.269, 11.963], [9.215, 9.98, 10.77], [4.609, 7.704, 7.722], [9.66, 4.979, 11.127], [5.397, 1.968, 13.303], [1.927, 9.418, 9.265], [9.418, 9.768, 7.501], [8.652, 0.702, 9.857], [7.052, 5.529, 9.581], [0.673, 5.02, 11.68], [4.223, 5.3, 9.354], [3.86, 3.095, 8.027], [1.38, 1.75, 6.599], [6.755, 5.609, 5.146], [10.425, 0.079, 11.695], [4.332, 7.926, 9.343], [10.026, 8.776, 5.153], [5.055, 3.831, 5.888], [6.887, 2.629, 9.91], [6.724, 9.604, 14.018], [8.08, 2.36, 7.594], [2.024, 5.403, 10.892], [7.539, 5.992, 12.938], [6.5, 7.278, 12.422], [10.437, 7.407, 7.352], [7.464, 5.177, 14.292], [5.292, 5.45, 5.82], [2.692, 6.386, 6.171], [2.446, 0.496, 9.171], [8.342, 5.941, 8.78], [6.62, 4.74, 11.945], [9.688, 5.474, 9.576], [0.071, 2.704, 6.512], [8.96, 0.892, 5.536], [1.992, 4.286, 9.702], [2.863, 8.356, 10.075], [8.856, 6.052, 11.994], [7.424, 8.577, 13.045], [9.948, 10.167, 6.003], [8.339, 5.241, 7.339], [8.464, 3.611, 5.321], [7.577, 1.516, 8.922], [8.104, 9.289, 11.727], [3.41, 9.106, 11.42], [0.543, 2.303, 13.521], [4.161, 2.634, 6.505], [5.199, 0.071, 7.654], [8.218, 5.172, 5.72], [0.951, 0.298, 6.001], [2.693, 2.35, 5.834], [10.4, 7.28, 5.721], [2.547, 5.174, 7.264], [3.906, 0.121, 8.632], [9.964, 8.87, 9.851], [8.208, 7.57, 8.621], [5.4, 6.366, 7.187], [3.919, 6.022, 5.137], [6.625, 0.3, 8.362], [1.715, 1.569, 8.162], [2.573, 0.998, 10.722], [4.995, 1.237, 6.528], [9.597, 8.398, 8.351], [3.162, 4.442, 8.592], [3.12, 7.67, 7.065], [1.366, 6.71, 5.319], [7.278, 3.324, 11.355], [2.934, 6.215, 20.536], [1.814, 9.677, 24.41], [1.814, 6.179, 24.414], [4.533, 5.813, 18.299], [4.332, 4.636, 20.266], [1.812, 2.677, 24.41], [2.794, 2.667, 17.541], [0.324, 6.077, 20.745], [9.582, 3.219, 17.19], [0.306, 7.817, 18.871], [0.97, 2.672, 17.029], [4.808, 3.534, 16.862], [2.226, 0.047, 13.286], [4.219, 4.43, 22.401], [8.321, 7.528, 13.899], [9.468, 4.435, 22.399], [2.964, 7.928, 23.986], [2.901, 9.608, 20.443], [7.825, 8.543, 19.34], [9.472, 7.927, 22.401], [8.565, 1.891, 16.187], [2.961, 0.928, 23.983], [6.739, 0.93, 22.597], [1.616, 6.09, 19.034], [0.378, 9.677, 22.881], [5.629, 6.179, 22.885], [9.334, 7.663, 20.299], [4.197, 7.893, 20.262], [9.465, 0.934, 22.398], [1.494, 4.43, 22.596], [9.505, 9.681, 24.349], [9.503, 2.682, 24.35], [8.321, 5.994, 20.14], [9.506, 6.179, 24.356], [5.426, 6.299, 20.794], [4.43, 5.859, 14.661], [7.405, 0.563, 15.345], [9.537, 4.455, 20.194], [6.743, 4.43, 22.595], [2.738, 4.142, 18.947], [0.157, 2.726, 20.829], [0.065, 0.516, 18.62], [4.215, 0.929, 22.4], [7.066, 6.179, 24.413], [4.256, 9.68, 24.358], [8.955, 0.537, 13.94], [4.292, 7.41, 17.067], [8.21, 0.93, 23.982], [7.197, 9.969, 17.053], [4.256, 6.177, 24.354], [8.215, 7.928, 23.984], [1.498, 7.928, 22.594], [2.961, 4.427, 23.984], [7.062, 2.681, 24.411], [6.746, 7.928, 22.596], [5.625, 2.68, 22.884], [7.064, 9.678, 24.411], [4.162, 0.821, 20.25], [10.482, 9.667, 20.748], [5.626, 9.678, 22.885], [4.823, 2.671, 20.733], [7.698, 0.578, 19.731], [0.376, 2.68, 22.881], [10.491, 4.907, 18.433], [8.213, 4.43, 23.984], [1.49, 0.928, 22.594], [9.604, 1.134, 20.161], [0.378, 6.18, 22.885], [2.207, 6.127, 16.842], [1.353, 9.588, 19.122], [4.22, 7.935, 22.403], [4.252, 2.679, 24.353], [3.382, 4.765, 13.86], [2.085, 6.974, 10.388], [1.92, 9.754, 17.115], [7.742, 4.51, 17.041], [6.744, 2.251, 12.445], [5.462, 6.189, 10.697], [3.646, 8.724, 15.47], [10.462, 7.284, 15.723], [8.272, 6.357, 15.821], [5.843, 1.588, 14.786], [6.674, 9.911, 18.811], [4.409, 3.288, 13.4], [6.154, 6.498, 16.64], [0.988, 5.88, 15.524], [8.888, 2.861, 19.055], [2.735, 1.262, 18.9], [4.572, 0.823, 12.484], [10.1, 4.71, 15.636], [5.265, 8.481, 18.414], [6.168, 4.189, 19.196], [2.474, 10.13, 15.519], [5.506, 9.647, 20.675], [3.23, 1.174, 15.866], [1.799, 6.133, 13.926], [2.87, 7.808, 18.563], [0.642, 10.202, 15.018], [0.16, 0.646, 13.462], [5.962, 4.721, 17.534], [5.334, 0.682, 18.611]]}, "run_times": ["melt and quench of 2 cells with the learned potential PET-MAD, 64 runs (173 atoms): 2,105 to 6,368 s each on 4 vCPUs (AMD EPYC, Intel Xeon).", "r²SCAN relaxation, 128 runs (173 atoms): 142 to 796 s each on 16 vCPUs (AMD EPYC, Intel Xeon).", "HSE06 single point, 4 runs (173 atoms): 520 to 941 s each on 16 vCPUs (AMD EPYC, Intel Xeon)."]}